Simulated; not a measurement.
{"formula": "SrCN2", "space_group": "R-3m", "property": "an insulator's quasiparticle gap, as photoemission measures it", "method": {"name": "G₀W₀, starting from the crystal as relaxed in r²SCAN", "program": "dft", "settings": {"start": "r²SCAN"}, "as_run": ["G₀W₀ from r²SCAN, by the DFT code, on the structure that r²SCAN relaxed in the DFT code, with the screening's full dependence on frequency and without spin–orbit coupling or phonons."], "by_quantity": ["band gap, least direct gap: G₀W₀ from r²SCAN"], "in_general": "One step of many-body perturbation theory corrects a starting functional's band edges for screened exchange and correlation. Excitons, phonons and spin–orbit coupling, which usually lower absorption edges, are left out. Started from r²SCAN it averaged 0.1 eV above 24 simple solids' measured gaps, and started from HSE06 0.3, scattering by 0.2. From r²SCAN, shallow filled d levels left gaps too narrow, by 1.4 eV in CuCl and 0.5 in ZnO, probably partly because our basis is incomplete. The DFT code calculates the quasiparticle levels. Our own scripts extrapolate them in plane waves and k-points, interpolate the corrections onto the crystal's denser bands, and for heavy atoms may estimate spin–orbit coupling from its effect in r²SCAN."}, "notes": ["G₀W₀ from r²SCAN, by the DFT code, on the structure that r²SCAN relaxed in the DFT code, with the screening's full dependence on frequency and without spin–orbit coupling or phonons."], "values": {"band_gap_by_G₀W₀_from_r²SCAN_in_eV": 5.51, "least_direct_gap_by_G₀W₀_from_r²SCAN_in_eV": 6.48, "excess_of_the_least_direct_gap_over_the_band_gap_by_G₀W₀_from_r²SCAN_in_eV": 0.97}, "structure": {"cell": {"a": 3.973, "c": 15.095}, "sites": [["Sr", "3a", 0, 0, 0], ["C", "3b", 0, 0, 0.5], ["N", "6c", 0, 0, 0.4185]], "relaxed_in": "r²SCAN", "starting_structure": "a measured one from the Crystallography Open Database"}, "notes_on_the_results": {"notes": ["Band gap by G₀W₀: 5.51 eV, indirect, from the zone-boundary point k = (0, 0, 1.5) to Γ. The least direct gap is 6.48 eV, at a point near k = (0.02, 0, 0.67). Here k is in the reciprocal axes of the conventional cell.", "In r²SCAN, G₀W₀'s two edge states lie 3.55 eV apart. With bare exact exchange in place of r²SCAN's exchange and correlation they would lie 10.6 eV apart, so screening takes back 5.1 eV. The quasiparticles' weights Z are 0.80 at the top and 0.86 at the bottom.", "Convergence: 128 k-points, with the screening and the empty bands cut off at 100 eV, give an unconverged 4.97 eV. Extrapolating the mesh, from 32 and 128 points, changes that by 0.00 eV. Extrapolating the basis, by runs with harder PAW files and cutoffs of up to 400 eV on a coarser mesh, and by a remainder that is fitted to higher cutoffs in small cells, changes it by +0.54 eV. The numerical error is about ±0.06 eV, mostly from the basis.", "Spin–orbit coupling changes r²SCAN's gap by under 0.02 eV."], "on_the_method": {"caveats": ["The numerical error is about ±0.06 eV, mostly from the basis."], "uncertainty_of_the_calculation": {"band gap": "0.06 eV"}}}, "run_times": {"this_calculation": ["G₀W₀@r²SCAN quasiparticle energies with their ground state, 6 runs (4 atoms): from 3 s (2×2×2 k-mesh, 168 bands, 100 eV screening cutoff) to 16 s (2×2×2 k-mesh, 1,261 bands, 400 eV screening cutoff) on 4 vCPUs (AMD EPYC), summing to 43 s.", "r²SCAN single point with band energies, 2 runs (4 atoms, 196 k-points): 4 s (bands at 12 k-points) and 4 s (bands at 1 k-point) on 4 vCPUs (AMD EPYC).", "r²SCAN+SOC single point with band energies (4 atoms, 196 k-points, with a search for the band edges over many further k-points): 10 s on 4 vCPUs (AMD EPYC).", "Together these used 4.1 vCPU-minutes."]}}